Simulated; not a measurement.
{"formula": "LiNdTiO4", "space_group": "P4/nmm", "property": "infrared spectrum", "method": {"name": "r²SCAN, from the harmonic vibrations at Γ and the Born charges", "program": "our DFT code", "known_error": "In our tests of r²SCAN on 200 measured infrared and Raman lines of 41 crystals, half of the frequencies were within 1.6% and nine in ten within 7%, soft ones worst, but no intensity was compared with a measurement; none of those tests used our PAW files with 4f in the core."}, "notes": ["By symmetry, the optical modes are 5A1g + 2B1g + 7Eg, seen in Raman spectra alone; 5A2u + 6Eu, seen in infrared spectra alone; and B2u, seen in neither.", "Only a few kinds of bond are examined in naming a mode's motion, so it may also stretch others.", "The lines are at their harmonic, transverse frequencies. Stability away from Γ wasn't calculated. Intensities are areas, averaged over directions and for a mole of the formula as it's written. A relative one has the largest as 100, and is null where symmetry forbids the line. Brackets give the direction of the field that is absorbed. Only the main shares of the kinetic energy are given.", "The remaining notes are on the crystal's structure and ground state.", "Nd is calculated as trivalent, with its 4f electrons held in the core, so their moment and levels are left out. Its PAW file is pslibrary's, regenerated with an added f projector that was set by agreement with VASP.", "The gap in r²SCAN is usually too narrow, but the 4f levels that are left out, above all Pr's and Tb's, can really lie inside a wide gap, and make the real one narrower still."], "values": {"infrared_active_lines": 11, "strongest_line_cm-1": 319, "its_intensity_km_per_mol": 2385, "total_intensity_km_per_mol": 8374, "highest_polar_longitudinal_frequency_cm-1": 883, "lines": [{"frequency_cm-1": 73, "symmetry": "Eg", "relative_intensity": null, "raman_active": true, "kinetic_energy": "Nd 79%"}, {"frequency_cm-1": 126, "symmetry": "Eu (⊥ c)", "relative_intensity": 2, "raman_active": false, "kinetic_energy": "Nd 38%, O 32%, Ti 19%"}, {"frequency_cm-1": 146, "symmetry": "A1g", "relative_intensity": null, "raman_active": true, "kinetic_energy": "Nd 38%, Ti 34%, O 28%"}, {"frequency_cm-1": 164, "symmetry": "Eg", "relative_intensity": null, "raman_active": true, "kinetic_energy": "Ti 55%, O 29%, Nd 15%"}, {"frequency_cm-1": 172, "symmetry": "A2u (∥ c)", "relative_intensity": 1, "raman_active": false, "kinetic_energy": "Ti 38%, Nd 28%, O 22%"}, {"frequency_cm-1": 175, "symmetry": "Eu (⊥ c)", "relative_intensity": 43, "raman_active": false, "kinetic_energy": "O 90%"}, {"frequency_cm-1": 233, "symmetry": "Eu (⊥ c)", "relative_intensity": 4, "raman_active": false, "kinetic_energy": "Ti 41%, O 37%, Li 19%"}, {"frequency_cm-1": 242, "symmetry": "A1g", "relative_intensity": null, "raman_active": true, "kinetic_energy": "Nd 58%, Ti 30%"}, {"frequency_cm-1": 252, "symmetry": "B1g", "relative_intensity": null, "raman_active": true, "kinetic_energy": "Li 79%, O 21%"}, {"frequency_cm-1": 259, "symmetry": "Eg", "relative_intensity": null, "raman_active": true, "kinetic_energy": "O 81%, Ti 18%"}, {"frequency_cm-1": 312, "symmetry": "B2u", "relative_intensity": null, "raman_active": false, "kinetic_energy": "O 100%"}, {"frequency_cm-1": 316, "symmetry": "A2u (∥ c)", "relative_intensity": 48, "raman_active": false, "kinetic_energy": "O 52%, Li 37%"}, {"frequency_cm-1": 319, "symmetry": "Eu (⊥ c)", "relative_intensity": 100, "raman_active": false, "kinetic_energy": "O 79%, Ti 16%"}, {"frequency_cm-1": 322, "symmetry": "Eg", "relative_intensity": null, "raman_active": true, "kinetic_energy": "O 90%"}, {"frequency_cm-1": 324, "symmetry": "B1g", "relative_intensity": null, "raman_active": true, "kinetic_energy": "O 79%, Li 21%"}, {"frequency_cm-1": 373, "symmetry": "Eg", "relative_intensity": null, "raman_active": true, "kinetic_energy": "O 89%"}, {"frequency_cm-1": 415, "symmetry": "Eu (⊥ c)", "relative_intensity": 35, "raman_active": false, "kinetic_energy": "Li 57%, O 41%"}, {"frequency_cm-1": 438, "symmetry": "A1g", "relative_intensity": null, "raman_active": true, "kinetic_energy": "O 99%"}, {"frequency_cm-1": 478, "symmetry": "Eg", "relative_intensity": null, "raman_active": true, "kinetic_energy": "Li 97%"}, {"frequency_cm-1": 488, "symmetry": "A2u (∥ c)", "relative_intensity": 16, "raman_active": false, "kinetic_energy": "O 58%, Li 27%"}, {"frequency_cm-1": 532, "symmetry": "A1g", "relative_intensity": null, "raman_active": true, "kinetic_energy": "O 88%"}, {"frequency_cm-1": 560, "symmetry": "A2u (∥ c)", "relative_intensity": 0, "raman_active": false, "kinetic_energy": "O 66%, Li 18%, Ti 17%"}, {"frequency_cm-1": 606, "symmetry": "Eu (⊥ c)", "relative_intensity": 68, "raman_active": false, "kinetic_energy": "O 97%", "motion": "stretches Ti–O"}, {"frequency_cm-1": 606, "symmetry": "Eg", "relative_intensity": null, "raman_active": true, "kinetic_energy": "O 97%", "motion": "stretches Ti–O"}, {"frequency_cm-1": 784, "symmetry": "A2u (∥ c)", "relative_intensity": 33, "raman_active": false, "kinetic_energy": "O 78%, Ti 17%", "motion": "stretches Ti–O"}, {"frequency_cm-1": 854, "symmetry": "A1g", "relative_intensity": null, "raman_active": true, "kinetic_energy": "O 73%, Ti 27%", "motion": "stretches Ti–O"}]}, "structure": {"origin_choice": 2, "cell": {"a": 3.712, "c": 12.152}, "sites": [["Li", "2a", 0.75, 0.25, 0], ["Nd", "2c", 0.25, 0.25, 0.3833], ["Ti", "2c", 0.25, 0.25, 0.7925], ["O", "2c", 0.25, 0.25, 0.576], ["O", "2c", 0.25, 0.25, 0.939], ["O", "4f", 0.75, 0.25, 0.2485]], "relaxed_in": "r²SCAN", "starting_structure": "a calculated one from the Materials Project"}, "ground_state": {"method": "r²SCAN", "program": "our DFT code", "energy_above_hull_meV_per_atom": 14, "magnetic_order_without_4f_moments": "none"}, "notes_on_the_results": {"notes": ["The Born charges, as means over directions and each element's atoms, are 1.14 for Li, 3.69 for Nd, 5.34 for Ti and −2.54 for O. A line's dipole needn't follow from the mean Born charges, since their principal values run from −4.78 to −1.27 for O."]}, "run_times": {"this_property": ["Our DFT code, r²SCAN DFPT Γ-point phonons, permittivity and Born charges with their ground state (14 atoms, 100 k-points, 400-point k-mesh for the field's response in a reduced basis, 784-point k-mesh for the sum of the electric susceptibility): 3.0 min on 16 vCPUs (AMD EPYC)."]}}